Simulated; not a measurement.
{"formula": "Rb5SmO4", "space_group": "Pmmn", "property": "refractive index and optical absorption", "method": {"name": "r²SCAN+rVV10 by independent particles, moved to HSE06's gap, without excitons, local fields, phonons or spin–orbit coupling", "program": "our DFT code", "known_error": "We have no test with 4f electrons held in the core, and in our tests on 54 other crystals with direct gaps over 1.2 eV, it missed the refractive index measured below the gap by 3% on average."}, "notes": ["The 4f electrons of Sm are held in the core, so every transition from or to them is missing, and the real crystal can absorb light below these onsets.", "The onsets share the error of HSE06's gap. In our tests on six semiconductors with 4f electrons in the core, HSE06's gap was narrower than the measured one, mostly an edge of absorption, by 0.35 eV on average and by up to 0.6.", "The remaining notes are on the crystal's structure and ground state.", "Sm is calculated as trivalent, with its 4f electrons held in the core, so their moment and levels are left out. Its PAW file is pslibrary's, regenerated with an added f projector that was set by agreement with VASP.", "Sm's empty 4f level may really lie below the conduction band, and narrow the gap.", "The gap in r²SCAN+rVV10 is typically 20 to 30% too narrow, by our tests."], "structure": {"origin_choice": 2, "cell": {"a": 8.519, "b": 8.985, "c": 6.56}, "sites": [["Rb", "2a", 0.25, 0.25, 0.1707], ["Rb", "8g", 0.0143, 0.5608, 0.2594], ["Sm", "2b", 0.25, 0.75, 0.7848], ["O", "4e", 0.25, 0.5406, 0.9668], ["O", "4f", 0.5287, 0.25, 0.393]], "relaxed_in": "r²SCAN+rVV10", "starting_structure": "a calculated one from the Alexandria database"}, "values": {"refractive_index_at_long_wavelengths": 1.71, "electronic_permittivity": 2.92, "refractive_index_at_589_nm": 1.75, "refractive_index_at_589_nm_by_polarisation": {"along a": 1.76, "along b": 1.76, "along c": 1.73}, "birefringence_at_long_wavelengths": 0.024, "birefringence_at_589_nm": 0.028, "abbe_number": 24, "onset_of_direct_absorption_at_1_per_μm_eV": 4.05, "onset_above_band_gap_eV": 1.02, "onset_of_direct_absorption_at_10_per_μm_eV": 4.57, "direct_absorption_at_589_nm_per_μm": 0, "efficiency_of_an_ideal_solar_cell_0.5_μm_thick_by_direct_absorption_percent": 0.5}, "ground_state": {"method": "r²SCAN+rVV10", "program": "our DFT code", "energy_above_hull_meV_per_atom": 28, "magnetic_order_without_4f_moments": "none"}, "notes_on_the_results": {"notes": ["Every transition is moved up by 1.04 eV, which makes the least direct gap 3.02 eV, as in HSE06. That is also its band gap.", "The transition across r²SCAN+rVV10's least direct gap, at Γ, is forbidden or nearly so: its Kane energy 2|p|²/m is under 0.01 eV. The first transition at that point whose mean Kane energy is 1 eV or more lies 1.12 eV higher.", "Direct absorption that is under 1 per μm, but can still matter in a thick piece, begins at the least direct gap of 3.02 eV.", "Some polarisation reaches 1 per μm at 3.89 eV, and at 4.09 eV all of them do, a spread of 0.20 eV. By axis, it is first reached at 4.09 eV along a, 4.08 eV along b and 3.89 eV along c.", "Up to 10 eV, the mean ε₂, smoothed by 0.1 eV, has peaks of 3.2 at 6.2 eV and 2.5 at 8.4 eV.", "Sunlight (AM1.5G) offers 1.7 mA/cm² above the band gap of 3.02 eV, of which a film 500 nm thick on a mirror, with no reflection at its front, absorbs 0.2. With only the radiative loss of a perfect absorber with that gap, a film's efficiency would be 0.5%."]}, "run_times": {"this_property": ["Our DFT code, HSE06 single point with band energies (20 atoms, 24 k-points, bands at 4 k-points): 1.9 min on 32 vCPUs (Intel Xeon).", "Our DFT code, r²SCAN+rVV10 single point with independent-particle optics (20 atoms, 54 k-points, 182 bands, k·p interpolation between the k-points): 3.0 min on 4 vCPUs (Intel Xeon).", "Our DFT code, r²SCAN+rVV10 single point with independent-particle optics (20 atoms, 54 k-points, 1 k-point for the optics, 45 empty bands): 22 s on 16 vCPUs (Intel Xeon).", "Together these used 80 vCPU-minutes."]}}